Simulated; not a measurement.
{"formula": "Cs2NaBAs2", "space_group": "C2/m", "property": "orbital make-up of the electronic states", "method": {"name": "r²SCAN+rVV10, with Löwdin's projections of the states", "program": "our DFT code", "known_error": "In our tests on 61 crystals, our DFT code and VASP agreed within 0.05 eV on a centre and 1 point on a share nine times in ten, but another choice of orbitals often changes a share by 10 to 60% of itself, and typically moves a centre by 0.1 eV, or by 0.3 for an early metal's d and 0.7 for a metal's p."}, "notes": ["Our DFT code projects the states on free atoms' orbitals, made orthogonal by Löwdin's method, and our own script averages over energy, so counts and shares are approximate.", "A shell's centre is the mean energy of the middle 80% of its filled states, over all its element's atoms, and its marks are the means around their 10% and 90% points. Its count includes its share of the bonds, so a formally empty shell has one too.", "Energies are from the valence-band top, and states are counted down to −17 eV. A shell may have gaps between its marks, so its centre is a mean and needn't be a level. Weight in a distant band can pull a mark far out, and the centre too.", "The shares of the highest filled and the lowest empty state are means over any states that are degenerate with them. Those within 0.3 eV can differ, since a flatter band nearby can outweigh that state.", "The empty d shell of Cs isn't projected on, so the other atoms' shares take in part of that weight.", "These states are calculated without spin–orbit coupling, which would split Cs 5p.", "The remaining notes are on the crystal's structure and ground state.", "The gap in r²SCAN+rVV10 is typically 20 to 30% too narrow, by our tests."], "caution": "Some of these results are doubtful; see the notes after them.", "structure": {"cell": {"a": 12.957, "b": 5.433, "c": 12.958, "beta": 118.45}, "sites": [["Cs", "4i", 0.0887, 0, 0.4034], ["Cs", "4i", 0.3347, 0, 0.8232], ["Na", "4i", 0.3378, 0, 0.1245], ["B", "2a", 0, 0, 0], ["B", "2d", 0, 0.5, 0.5], ["As", "4i", 0.0903, 0, 0.9224], ["As", "4i", 0.357, 0, 0.3618]], "relaxed_in": "r²SCAN+rVV10", "starting_structure": "a calculated one from the Alexandria database"}, "values": {"filled_shells": {"Cs 5p": {"electrons_per_atom": 6.0, "centre_eV": -8.97, "lower_mark_eV": -9.3, "upper_mark_eV": -8.6}, "B 2p": {"electrons_per_atom": 2.5, "centre_eV": null, "lower_mark_eV": null, "upper_mark_eV": -1.5}, "As 4s": {"electrons_per_atom": 1.6, "centre_eV": -9.71, "lower_mark_eV": -11.3, "upper_mark_eV": -4.0}, "As 4p": {"electrons_per_atom": 4.2, "centre_eV": -1.55, "lower_mark_eV": -4.2, "upper_mark_eV": -0.2}}, "shares_within_0.3_eV_of_the_valence_band_top_percent": {"As 4p": 92, "the rest": 7}, "shares_within_0.3_eV_of_the_conduction_band_bottom_percent": {"B 2p": 40, "As 4p": 12, "As 4s": 3, "the rest": 45}, "shares_of_the_highest_filled_state_percent": {"As 4p": 96, "the rest": 4}, "shares_of_the_lowest_empty_state_percent": {"B 2p": 49, "As 4p": 10, "As 4s": 1, "the rest": 39}}, "ground_state": {"method": "r²SCAN+rVV10", "program": "our DFT code", "energy_above_hull_meV_per_atom": 17, "magnetic_order": "none"}, "notes_on_the_results": {"notes": ["Part of B 2p lies far down, among the s bands, which pull its lower mark down to −10.2 eV, and can pull its centre too, which comes out at −3.60 eV, so neither is given as a value.", "The highest energy at which Cs 5p holds most of the states is −8.59 eV, and the next band begins 3.75 eV above that.", "The rest of the states lies in shells that aren't named, such as most elements' outer s, or in no orbital, as between the atoms. At the conduction-band bottom it is so large that the named shells are a poor description. Most metals' empty p shells aren't projected on, so their neighbours' counts and shares take in part of that weight."]}, "run_times": {"this_property": ["Our DFT code, r²SCAN+rVV10 single point with density of states (12 atoms, 5×5×5 k-mesh, 12×12×12 k-mesh for the density of states): 61 s on 16 vCPUs (AMD EPYC)."]}}